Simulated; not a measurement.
{"formula": "BaSi2O5", "space_group": "C2/c", "property": "dielectric response", "method": {"name": "r²SCAN perturbation theory, at 0 K", "program": "dft", "known_error": "In our tests against measurements, in r²SCAN, electronic permittivities of main-group and closed-shell compounds were typically 4% too high (65 crystals), and static ones under 20 were 4% off (85, mostly measured at room temperature)."}, "notes": ["The indices and the reflectance, at normal incidence, hold well below the gap and above the vibrations, and the polarisability is by Clausius and Mossotti's relation. A single permittivity is a mean over directions, and the single index and the reflectance follow from the mean electronic permittivity. The principal indices are listed lowest first, and the birefringence is their spread.", "Tensors have x along a and y in the plane of a and b, and a Born tensor is that of the atom at its site's listed position, with a row for each direction of the field. An element's sites are numbered in the structure's order.", "The listed frequencies are harmonic, at Γ and transverse, with each degenerate set given once. Stability away from Γ wasn't calculated.", "The remaining notes are on the crystal's structure and ground state.", "The gap in r²SCAN is typically 20 to 30% too narrow, by our tests."], "structure": {"cell": {"a": 23.231, "b": 4.657, "c": 13.655, "beta": 97.53}, "sites": [["Ba", "4a", 0, 0, 0], ["Ba", "8f", 0.1638, 0.4523, 0.4362], ["Si", "8f", 0.0664, 0.1069, 0.7711], ["Si", "8f", 0.1022, 0.4116, 0.1504], ["Si", "8f", 0.237, 0.3758, 0.1795], ["O", "4e", 0, 0.77, 0.25], ["O", "8f", 0.0705, 0.4665, 0.5498], ["O", "8f", 0.0693, 0.1217, 0.1807], ["O", "8f", 0.0864, 0.0064, 0.3789], ["O", "8f", 0.1077, 0.3792, 0.7476], ["O", "8f", 0.1687, 0.322, 0.1355], ["O", "8f", 0.2297, 0.0072, 0.9061], ["O", "8f", 0.2369, 0.4354, 0.7806]], "relaxed_in": "r²SCAN", "starting_structure": "a measured one from the Crystallography Open Database"}, "values": {"static_permittivity": 8.3, "electronic_permittivity": 2.62, "ionic_permittivity": 5.69, "refractive_index": 1.62, "principal_refractive_indices": [1.604, 1.619, 1.629], "birefringence": 0.025, "reflectance_below_the_gap": 0.056, "electronic_polarisability_Å3_per_formula_unit": 10.2, "static_permittivity_tensor": [[8.97, 0, 0.38], [0, 9.17, 0], [0.38, 0, 6.77]], "electronic_permittivity_tensor": [[2.62, 0, -0.01], [0, 2.57, 0], [-0.01, 0, 2.65]], "born_charges_e": [{"site": "Ba1", "mean": 2.63, "tensor": [[2.71, -0.11, 0.04], [-0.1, 2.54, 0.07], [-0.01, -0.04, 2.65]]}, {"site": "Ba2", "mean": 2.62, "tensor": [[2.68, -0.02, -0.07], [0, 2.54, 0.04], [-0.09, 0.16, 2.63]]}, {"site": "Si1", "mean": 3.11, "tensor": [[3.11, -0.09, 0.03], [0.29, 3.03, 0.09], [-0.02, -0.12, 3.18]]}, {"site": "Si2", "mean": 3.12, "tensor": [[3.17, -0.03, -0.16], [0.26, 3.05, 0.11], [0.02, -0.11, 3.13]]}, {"site": "Si3", "mean": 3.13, "tensor": [[3.19, -0.01, 0.04], [-0.23, 3.04, 0.07], [0.01, -0.18, 3.17]]}, {"site": "O1", "mean": -1.75, "tensor": [[-2.82, 0, -0.34], [0, -1.17, 0], [-0.15, 0, -1.25]]}, {"site": "O2", "mean": -1.75, "tensor": [[-1.69, -0.15, -0.09], [-0.13, -1.66, -0.16], [-0.11, -0.24, -1.9]]}, {"site": "O3", "mean": -1.82, "tensor": [[-1.35, -0.58, 0.18], [-0.56, -2.21, 0.7], [0.09, 0.59, -1.9]]}, {"site": "O4", "mean": -1.74, "tensor": [[-1.68, -0.16, -0.03], [-0.1, -1.54, -0.17], [0.04, -0.28, -1.99]]}, {"site": "O5", "mean": -1.77, "tensor": [[-1.38, -0.51, 0.13], [-0.5, -2.0, 0.63], [0.04, 0.48, -1.92]]}, {"site": "O6", "mean": -1.81, "tensor": [[-2.91, 0.09, -0.19], [0.06, -1.06, 0.05], [-0.24, 0.07, -1.46]]}, {"site": "O7", "mean": -1.75, "tensor": [[-1.82, -0.23, 0.26], [-0.17, -1.71, 0.14], [0.21, 0.24, -1.72]]}, {"site": "O8", "mean": -1.78, "tensor": [[-1.27, 0.3, 0.06], [0.18, -2.16, 0.78], [0.12, 0.66, -1.92]]}], "infrared_active_frequencies_cm-1": [38, 52, 56, 65, 68, 75, 78, 82, 87, 90, 97, 111, 113, 113, 124, 131, 135, 149, 168, 173, 184, 188, 205, 220, 222, 251, 265, 272, 281, 293, 305, 316, 319, 359, 371, 395, 399, 412, 419, 429, 448, 456, 465, 478, 478, 500, 501, 515, 531, 574, 588, 700, 711, 748, 757, 786, 793, 966, 976, 989, 992, 1000, 1021, 1027, 1031, 1051, 1079, 1083, 1084, 1097, 1113, 1113], "permittivity_that_each_adds": [0.0, 0.05, 0.02, 0.01, 0.11, 0.0, 0.3, 0.03, 0.84, 0.9, 0.35, 0.03, 0.4, 0.01, 0.32, 0.04, 0.37, 0.02, 0.22, 0.01, 0.02, 0.13, 0.04, 0.03, 0.0, 0.03, 0.05, 0.02, 0.05, 0.0, 0.0, 0.01, 0.01, 0.04, 0.05, 0.02, 0.0, 0.0, 0.01, 0.0, 0.27, 0.06, 0.02, 0.07, 0.01, 0.0, 0.01, 0.06, 0.07, 0.0, 0.01, 0.03, 0.0, 0.0, 0.02, 0.03, 0.0, 0.05, 0.04, 0.09, 0.01, 0.09, 0.04, 0.01, 0.0, 0.02, 0.02, 0.01, 0.0, 0.03, 0.0, 0.06], "other_optical_frequencies_cm-1": [51, 53, 60, 71, 77, 81, 86, 92, 95, 97, 112, 117, 119, 148, 151, 163, 187, 189, 192, 217, 219, 233, 259, 267, 287, 287, 302, 305, 315, 319, 369, 376, 392, 401, 416, 423, 429, 450, 459, 465, 478, 479, 497, 502, 527, 530, 579, 592, 707, 707, 746, 761, 793, 796, 968, 978, 989, 997, 1003, 1022, 1028, 1045, 1048, 1079, 1082, 1084, 1102, 1122, 1182], "highest_polar_longitudinal_frequency_cm-1": 1182}, "measured": ["Measured on BaSi2O5 (amorphous): refractive index 1.608 (at 589 nm, glass).", "Measured on BaSi2O5 (Pnma): static permittivity 6.7 (polycrystal, 92% dense, Hakki-Coleman resonator)."], "ground_state": {"method": "r²SCAN", "program": "dft", "energy_above_hull_meV_per_atom": 0, "magnetic_order": "none"}, "notes_on_the_results": {"notes": ["Of the 5.69 that the ions add to the mean permittivity, 0.90 comes from the vibration at 90 cm⁻¹ (kinetic energy 41% Ba, 40% O and 19% Si) and 0.84 from that at 87 cm⁻¹ (62% Ba, 23% O and 15% Si). The lowest vibration that adds 0.1 or more is at 68 cm⁻¹ (70% Ba and 23% O), and adds 0.11. The polar vibrations' mean frequency, weighted by what each adds and taken over inverse squares, is 113 cm⁻¹. That leaves out those under 68 cm⁻¹, which together add only 0.09.", "The lowest optical vibration's kinetic energy is 44% O, 40% Ba and 17% Si, and the highest one's 61% O and 39% Si.", "The structure's symmetry forbids piezoelectricity."]}, "run_times": {"this_property": ["r²SCAN DFPT Γ-point phonons, permittivity and Born charges with their ground state (48 atoms, 15 k-points, further k-points of its own for the field's response): 2.3 min on 16 vCPUs (AMD EPYC)."]}}